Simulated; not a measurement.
{"step": "CF3CO* → CF3* + CO*", "covered_by": "O*, 6 in the cell, or 6.0 a nm²", "face": "Rh(111)", "about": "Part of a network of reactions for the thermal atomic layer deposition of Rh on itself. The slab was cut from the crystal at rev-vdW-DF2's lattice (a = 3.811 Å), and is 6.6 Å thick, with its lowest 50% of atoms held. In rev-vdW-DF2's tests of this slab with Cl, CO and an adatom, a finer k-mesh than the energies' moved an energy of adsorption by up to 0.01 eV (0.6%), a wider cell (where the site was the same) by 0.04 eV (2.1%), and more held layers by 0.06 eV (3.0%), where the percentages are of those energies' mean size. The clean slab has no moment in rev-vdW-DF2, but r²SCAN+rVV10 has a magnetic state that is 3 meV an atom lower, which isn't used.", "method": "Plane-wave PAW DFT in our DFT code. rev-vdW-DF2 made the structures and vibrations, from starts that learned potentials proposed, and r²SCAN+rVV10, optB88-vdW and RPBE are single points on those structures. optB88-vdW is close kin to rev-vdW-DF2, so their agreement shows little. RPBE has no dispersion, so it binds large fragments too weakly, to the slab and to each other. A star marks what is adsorbed. Energies are electronic, with no zero-point energy unless they say so. PET-MAD ran with D3 dispersion. The slab is Rh64, with its lowest 32 atoms held, in a cell of 1.01 nm² by 25 Å, with a dipole correction. Its k-mesh is 2×2 shifted for structures and 3×3 shifted for energies, which are extrapolated from a Gaussian smearing of 0.2 eV. Each energy had a search for lower electronic states. rev-vdW-DF2's also tested for a magnet, and the other methods have spin only where it found one. In a bond or a structure the slab's atoms are marked (s) and the layer's (l), and z is from the slab's highest atom under the layer alone. Atoms count as bonded within 1.22 times the sum of their covalent radii plus 0.1 Å, and hollows of different stacking aren't told apart. Wavenumbers are with the slab held still, so by the reduced mass the stretch of a bond to one of its atoms is too low, by up to about half where that atom is much the lighter. The layer is held still too, so the stretch of a heavy atom's bond to one of its light atoms can be several times too low. The layer's copies are spectators, and whatever the equation names is added to them. Every structure has that same count, which stay whole on the slab but are arranged anew, and its energy is taken against the layer alone, as its own search arranged it, which needn't be the lowest way. What is added can squeeze the spectators into the rest of a small cell, which can cost more than on a wide face at this coverage. Only a metal atom that is added, bare or in a complex, may bond to spectators, and not if one of its ligands is their like. Any other bond to one counts as another species, and so as another step. Whether such a layer would form, or last at a process's temperature, isn't tested here. Each reactant and product is at its lowest found, in a cell of its own with the whole layer.", "the_layer_alone_in_rev-vdW-DF2": {"copies_by_their_bonds": {"O to 3 Rh": 6}}, "search": "The learned potential PET-MAD began 18 scans and 40 guesses with the bonds half made, tried tops in 112 further arrangements of the spectators, and refined the lowest. DFT tried 3 of its lowest paths, and a lower one may exist. Moves between sites, of the spectators too, are taken to be faster than the step.", "known_errors": ["Against 15 barriers of small molecules on Ru, Rh, Ir and NiAl, derived from measurements (three are those of functionals that match molecular beams, one of them RPBE), the mean absolute error was 0.41 eV (46% of the mean size) in rev-vdW-DF2, 0.50 (55%) in r²SCAN+rVV10, 0.35 (39%) in optB88-vdW and 0.16 (18%) in RPBE. On average rev-vdW-DF2 put the 7 from the gas 0.56 eV (77%) too low, the 5 splittings on the surface 0.29 eV (31%) too low and the 3 recombinations 0.28 eV (22%) too high. In rev-vdW-DF2, 29 differences between them of over 0.2 eV (0.87 on average) were 58% off, and 86% had the right sign. So rev-vdW-DF2 missed our pass mark (0.2 eV and 25%, with differences under 50% off and 85% right in sign). RPBE met it. Trends between faces are barely tested. No measured case had a halogen, a precursor or a large ligand, or was on Mo or a silicide.", "That check is of clean faces. Among spectators only two values were checked, water's binding among O on Ru and CO's barrier to burning among O on Rh (with 0.44 of a layer, against the measured 0.5), and the mean absolute error was 0.18 eV (20% of the mean size) in rev-vdW-DF2, 0.33 (37%) in r²SCAN+rVV10, 0.18 (21%) in optB88-vdW and 0.27 (30%) in RPBE. These are too few for a pass.", "A lower arrangement may exist. A fragment that is no step's reactant has seldom had such a start.", "Of 161 random states and tops on covered faces, a search twice as long from another seed found one lower by over 0.1 eV for 29 (18%), by 1.12 eV at most, and only a higher one for 25. It found one for 1 of the 2 that had none.", "In 14 random cases with no spin in the narrower cells, VASP's r²SCAN+rVV10 gave the saddles' heights over their two ends within 0.008 eV of this program's on average (1.0% of their mean size), and 0.04 eV at worst."], "outcome": "The top is a saddle that was converged on DFT's forces, with a negative curvature along its mode. DFT relaxations from its two sides gave the structures before and after it. Those could stop at 0.05 eV/Å, so either may be a shelf and no true minimum.", "top_above_the_reactants_eV": {"covered": {"rev-vdW-DF2": 1.64, "r²SCAN+rVV10": 1.76, "optB88-vdW": 1.6, "RPBE": 1.43, "range": "0.33 eV, 21% of their mean size (0.16 eV without RPBE)"}, "clean": {"rev-vdW-DF2": 1.38, "r²SCAN+rVV10": 1.41, "optB88-vdW": 1.4, "RPBE": 1.37}}, "top_above_the_products_eV": {"covered": {"rev-vdW-DF2": 2.52, "r²SCAN+rVV10": 2.74, "optB88-vdW": 2.55, "RPBE": 2.4, "range": "0.34 eV, 13% of their mean size (0.22 eV without RPBE)"}, "clean": {"rev-vdW-DF2": 2.26, "r²SCAN+rVV10": 2.33, "optB88-vdW": 2.29, "RPBE": 2.36}}, "reaction_energy_eV": {"covered": {"rev-vdW-DF2": -0.88, "r²SCAN+rVV10": -0.98, "optB88-vdW": -0.95, "RPBE": -0.98, "range": "0.10 eV, 11% of their mean size (0.10 eV without RPBE)", "signs": "agree"}, "clean": {"rev-vdW-DF2": -0.88, "r²SCAN+rVV10": -0.92, "optB88-vdW": -0.89, "RPBE": -0.99}}, "rise_of_the_top_from_the_clean_face_eV": {"rev-vdW-DF2": 0.59, "r²SCAN+rVV10": 0.7, "optB88-vdW": 0.53, "RPBE": 0.5, "range": "0.20 eV, 34% of their mean size (0.17 eV without RPBE)", "signs": "agree"}, "rates": {"about": "By transition-state theory, at kT/h over the highest in free energy of the top and the two sides, with no tunnelling, diffusion or count of equivalent paths. Where two fragments meet, a constant is per site, and is to be multiplied by both coverages. The adsorbate's atoms vibrate harmonically on a rigid slab, with imaginary modes and those under 50 cm⁻¹ raised to that, which understates the entropy of what is loosely bound. They leave out the layer's own vibrations and the entropy of its arrangements.", "°C": [200, 300, 400], "forward": {"rev-vdW-DF2_zero_point_change_to_the_top_eV": -0.07, "rev-vdW-DF2_prefactor_over_the_top_at_300_°C_per_s": "9.5e+13", "log10_rate_constant_per_s": {"rev-vdW-DF2": [-2.9, 0.2, 2.3], "r²SCAN+rVV10": [-4.2, -0.9, 1.4], "optB88-vdW": [-2.5, 0.5, 2.6], "RPBE": [-0.6, 2.0, 3.9], "range": [3.6, 2.9, 2.5], "range_without_RPBE": [1.7, 1.4, 1.2]}}, "backward": {"rev-vdW-DF2_zero_point_change_to_the_top_eV": -0.02, "rev-vdW-DF2_prefactor_over_the_top_at_300_°C_per_s": "7.8e+12", "log10_rate_constant_per_s": {"rev-vdW-DF2": [-13.8, -9.1, -5.8], "r²SCAN+rVV10": [-16.1, -11.0, -7.5], "optB88-vdW": [-14.1, -9.4, -6.0], "RPBE": [-12.5, -8.1, -4.9], "range": [3.6, 2.9, 2.6], "range_without_RPBE": [2.3, 1.9, 1.7]}}}, "in_rev-vdW-DF2": {"apart": {"CF3CO*": "O to 1 Rh; C to 2 Rh", "CO*": "C to 1 Rh", "CF3*": "C to 1 Rh"}, "along_the_path": {"before": {"eV_against_the_top_on_the_structures_mesh": -1.43, "parting_C2–C3_Å": 1.56, "bonded": "O to 1 Rh; C to 1 Rh"}, "top": {"eV_against_the_top_on_the_structures_mesh": 0.0, "parting_C2–C3_Å": 2.12, "bonded": "C to 2 Rh"}, "after": {"eV_against_the_top_on_the_structures_mesh": -1.32, "parting_C2–C3_Å": 2.68, "bonded": "C to 2 Rh; C to 1 Rh"}}, "at_the_top": {"bonds_to_the_slab_Å": {"C2–Rh(s)": [1.86, 2.51]}, "own_bonds_Å": {"O1–C2": 1.17, "C3–F4": 1.33, "C3–F5": 1.34, "C3–F6": 1.33}, "bader_charge_e": -0.2, "bader_charges_e": {"O1": -1.06, "C2": 0.91, "C3": 1.8, "F4": -0.61, "F5": -0.63, "F6": -0.61}, "work_function_eV": {"the_layer_alone": 6.18, "with_it": 6.19}, "wavenumbers_cm-1": "339i 38 49 61 69 119 195 231 266 391 462 509 534 672 899 1100 1142 1871", "to_the_nearest_spectators_Å": ["F5–O(l) 2.89", "F6–O(l) 3.13", "O1–O(l) 3.16"], "structure_Å": "O1 0.00 0.00 2.54; C2 -0.28 0.79 1.73; C3 -0.74 2.54 2.83; F4 -1.84 2.09 3.44; F5 -0.89 3.85 2.55; F6 0.31 2.42 3.64; Rh(s) 0.69 -0.50 -0.20; Rh(s) -0.72 1.74 0.19; O(l) -3.34 3.30 1.13; O(l) 1.96 3.35 1.14; O(l) -2.03 -1.98 1.16"}}, "run_times": ["a search for a fragment's layers with the learned potential PET-MAD (84 atoms): 712 s on 16 vCPUs (AMD EPYC).", "anneals by molecular dynamics, and relaxations with a learned potential, and not DFT (70 atoms): 103 s on one shared H100.", "relaxations with a learned potential, and not DFT (70 atoms): 1 s on one shared H100.", "rev-vdW-DF2 relaxation of a slab in our DFT code, 5 runs (70 atoms): 34 to 63 s each on 16 vCPUs (AMD EPYC).", "rev-vdW-DF2 single point on a slab in our DFT code, with a search for lower electronic states, 4 runs (70 to 76 atoms): 23 to 956 s each on 16 vCPUs (AMD EPYC, Intel Xeon).", "a search for a fragment's poses with the learned potential PET-MAD (70 atoms): 527 s on 16 vCPUs (AMD EPYC).", "a search for a step's saddles with the learned potential PET-MAD, 2 runs (70 to 76 atoms): 1,203 s each on 16 vCPUs (AMD EPYC).", "a search for a fragment's poses among spectators with the learned potential PET-MAD (76 atoms): 437 s on 16 vCPUs (Intel Xeon).", "rev-vdW-DF2 search for a saddle and its ends in our DFT code, with the learned potential PET-MAD choosing the steps (76 atoms): 1,550 s on 16 vCPUs (Intel Xeon).", "r²SCAN+rVV10 single point on a slab in our DFT code, with a search for lower electronic states, 2 runs (70 to 76 atoms): 111 to 297 s each on 16 vCPUs (AMD EPYC).", "optB88-vdW single point on a slab in our DFT code, with a search for lower electronic states, 2 runs (70 to 76 atoms): 43 to 86 s each on 16 vCPUs (AMD EPYC, Intel Xeon).", "RPBE single point on a slab in our DFT code, with a search for lower electronic states, 2 runs (70 to 76 atoms): 33 to 72 s each on 16 vCPUs (AMD EPYC).", "rev-vdW-DF2 force constants of an adsorbate by finite differences in our DFT code (76 atoms): 977 s on 16 vCPUs (AMD EPYC)."]}